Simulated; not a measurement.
{"material": "amorphous Al₅₇Si₃₅Ti₈ oxide", "family": "silicate, aluminate and oxynitride glasses", "design": {"Al": 57, "Mg": 0, "Sr": 0, "La": 0, "Y": 0, "Sc": 0, "Ta": 0, "Ti": 8, "nitrogen": 0}, "nominal_atomic_percent": {"Al": 20.99, "Si": 12.89, "Ti": 2.95, "O": 63.17}, "method": "A learned potential (a NEP fitted to r²SCAN) cooled 16 melts of about 400 atoms from 3518 K at 7 K/ps in LAMMPS. Anions were kept from pairing in the melts, and any percentage of N in the name is of the anions. The densities and neighbours are the potential's, at 300 K, over the 16 that stayed amorphous. The mean coordination counts the anions around a cation, which lie within 2.4 Å of Al, 2.1 Å of Si and 2.55 Å of Ti. The neighbours are counted in the same way. The rest are means over small cells, which the potential quenched faster. r²SCAN in the DFT code relaxed the atoms without spin, in a cell whose volume the potential had set, and HSE06 was run on the result. A gap lies between a cell's highest filled and lowest empty levels at Γ, so tail and defect states count. The formation energy is from the elements' crystals and O₂ and N₂ molecules, with no correction. The quench is many orders of magnitude faster than any real melt's, and the glass has no hydrogen or pores, so a deposited film may be denser or lighter. This composition may crystallise or unmix when it is really melted.", "check_against_measurements": {"summary": "This method's density was compared with 56 measurements on bulk silicate, aluminate and oxynitride glasses, of which 23 were new after the potential's last refit. It was 4% low on average and 11% low at worst, in the only glass with Ta, and a change between two glasses was off by 3.7% (root mean square). Only one glass had Ti, and every one with nitrogen also had Mg, Sr, Sc, Y or La. The number density is the same quantity over the known mean mass, so it has the same errors. No deposited film was compared, and nor was any gap, formation energy or coordination number.", "properties": {"density": {"bar": "met", "least_change_taken_as_resolved": "8%"}, "number density": {"bar": "met", "least_change_taken_as_resolved": "8%"}}}, "density_g_per_cm3": {"mean": 2.636, "standard_error": 0.011}, "atoms_per_nm3": {"mean": 76.319, "standard_error": 0.333}, "mean_coordination": {"mean": 4.287, "standard_error": 0.008}, "formation_energy_ev_per_atom": {"mean": -3.033, "standard_error": 0.005}, "r2scan_gap_ev": {"mean": 3.407, "standard_error": 0.169}, "hse06_gap_ev": {"mean": 4.81, "standard_error": 0.176}, "each_glass_density_g_per_cm3": [2.578, 2.567, 2.665, 2.726, 2.632, 2.648, 2.666, 2.666, 2.625, 2.608, 2.656, 2.584, 2.661, 2.703, 2.602, 2.597], "neighbours": {"Al": {"O": {"number": 4.363, "distance_angstrom": 1.817}}, "Si": {"O": {"number": 4.004, "distance_angstrom": 1.631}}, "Ti": {"O": {"number": 4.984, "distance_angstrom": 1.944}}}, "small_cells": {"asked": 6, "relaxed": 6, "with_hse06": 6, "whose_relaxation_ended_early": 0, "with_crystalline_order": 0}, "run_times": ["a learned potential's quench at 7 K/ps in LAMMPS, 4 melts to a run, 4 runs (399 to 402 atoms): 3,644 to 6,114 s each on 4 vCPUs (AMD EPYC).", "a learned potential's quench of 6 small cells in LAMMPS (79 atoms): 230 s on 4 vCPUs (AMD EPYC).", "r²SCAN relaxation, 6 runs (76 to 84 atoms): 15 to 84 s each on 16 vCPUs (AMD EPYC, Intel Xeon).", "r²SCAN single point, 6 runs (76 to 84 atoms): 7 to 9 s each on 16 vCPUs (AMD EPYC, Intel Xeon).", "HSE06 single point, 6 runs (76 to 84 atoms): 18 to 36 s each on 16 vCPUs (Intel Xeon)."]}